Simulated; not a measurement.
{"formula": "Y3ScAs4", "space_group": "Cmmm", "property": "orbital make-up of the electronic states", "method": {"name": "r²SCAN, with Löwdin's projections of the states", "program": "our DFT code", "known_error": "In our tests on 61 crystals, our DFT code and VASP agreed within 0.05 eV on a centre and 1 point on a share nine times in ten, but another choice of orbitals often changes a share by 10 to 60% of itself, and typically moves a centre by 0.1 eV, or by 0.3 for an early metal's d and 0.7 for a metal's p."}, "notes": ["Our DFT code projects the states on free atoms' orbitals, made orthogonal by Löwdin's method, and our own script averages over energy, so counts and shares are approximate.", "A shell's centre is the mean energy of the middle 80% of its filled states, over all its element's atoms, and its marks are the means around their 10% and 90% points. Its count includes its share of the bonds, so a formally empty shell has one too.", "Energies are from the Fermi level, and states are counted down to −17 eV. A shell may have gaps between its marks, so its centre is a mean and needn't be a level. Weight in a distant band can pull a mark far out, and the centre too.", "Densities of states are of both spins, and are converged to about 5%, except beside narrow peaks and in dips. Those at the Fermi level are averaged over about 0.1 eV, so beside a steep edge they take in its tail.", "The rest of the states lies in shells that aren't named, such as most elements' outer s, or in no orbital, as between the atoms. Most metals' empty p shells aren't projected on, so their neighbours' counts and shares take in part of that weight.", "The d shells of Y and Sc are wide enough to take in part of the neighbours' states, so their weight in the filled states and at the Fermi level can be too high."], "values": {"filled_shells": {"Y 4d": {"electrons_per_atom": 1.9, "centre_eV": null, "lower_mark_eV": null, "upper_mark_eV": -1.3}, "Sc 3d": {"electrons_per_atom": 1.7, "centre_eV": -2.23, "lower_mark_eV": null, "upper_mark_eV": -1.2}, "As 4s": {"electrons_per_atom": 1.5, "centre_eV": -10.43, "lower_mark_eV": -10.9, "upper_mark_eV": -9.8}, "As 4p": {"electrons_per_atom": 4.0, "centre_eV": -2.36, "lower_mark_eV": -3.7, "upper_mark_eV": -1.2}}, "states_at_the_fermi_level_per_eV_per_atom": 0.08, "mean_states_per_eV_per_atom_in_ranges_from_the_fermi_level": {"−1.5 to 0 eV": 0.33, "−0.3 to 0 eV": 0.07, "0 to 0.3 eV": 0.088, "0 to 1.5 eV": 0.22}, "shares_at_the_fermi_level_percent": {"As 4p": 43, "Y 4d": 40, "Sc 3d": 14, "the rest": 2}, "states_at_the_fermi_level_per_eV_per_atom_of_its_element": {"Y 4d": 0.086, "Sc 3d": 0.093, "As 4s": 0.0, "As 4p": 0.069}}, "structure": {"cell": {"a": 8.118, "b": 11.484, "c": 4.063}, "sites": [["Y", "2a", 0, 0, 0], ["Y", "4f", 0.25, 0.25, 0.5], ["Sc", "2b", 0.5, 0, 0], ["As", "4h", 0.2597, 0, 0.5], ["As", "4i", 0, 0.2548, 0]], "relaxed_in": "r²SCAN", "starting_structure": "a calculated one from the Alexandria database"}, "ground_state": {"method": "r²SCAN", "program": "our DFT code", "energy_above_hull_meV_per_atom": 20, "magnetic_order": "none"}, "notes_on_the_results": {"notes": ["Part of Y 4d lies far down, among the s bands, which pull its lower mark down to −9.3 eV, and can pull its centre too, which comes out at −2.93 eV, so neither is given as a value.", "Part of Sc 3d lies far down, among the s bands, which pull its lower mark down to −6.6 eV, so that isn't given as a value.", "Within 1.5 eV of the Fermi level the density of states, per eV and atom and averaged over about 0.1 eV, is highest (0.86) at the lower end of that range. Within 1.5 eV of the Fermi level it is lowest (0.068) at −0.10 eV."]}, "run_times": {"this_property": ["Our DFT code, r²SCAN single point with density of states (8 atoms, 324 k-points, 1,600-point k-mesh for the density of states): 16 s on 16 vCPUs (AMD EPYC)."]}}